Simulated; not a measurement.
{"formula": "Ta2VTe6", "space_group": "C2/m", "property": "one free layer's structure and bands, and the energy to peel it off the crystal", "method": {"name": "r²SCAN+rVV10", "program": "dft", "known_error": "Layers with moments or a Hubbard U are all but untested against measurement, and in our tests of r²SCAN+rVV10 on others its exfoliation energies lay within the wide scatter of measurements for three crystals and 35% under the one measurement for a fourth, and of gapless layers only graphene has been compared, whose work function it put 0.3 eV too low."}, "notes": ["The layer's values leave out spin–orbit coupling.", "The free layer keeps the order of spins that it has within the crystal, and no other was tried.", "r²SCAN can give a metal moments that the real one lacks, so the layer's may be false, and so may the bands that it has with them.", "The crystal's spins or orbitals distort it. The bulk structure given here averages that out, but the layer keeps it, and its strain and contacts are counted from the distorted crystal.", "The shortest contact between the crystal's layers is Te–Te.", "The layer was relaxed with about 14 Å of vacuum between its images, keeping its symmetry, and wasn't tested for distortions or unstable vibrations. Its cell is converged to about 0.3% by its stress, with any steps made between relaxations in fixed cells.", "The space group and the ground state are the bulk crystal's, as are the sizes of the errors in the later notes, though their warnings about the method hold for the layer too.", "The remaining notes are on the crystal's structure and ground state.", "r²SCAN+rVV10 can give a metal moments that are too large, or that the real one lacks, and can choose the wrong order."], "caution": "Some of these results are doubtful; see the notes after them.", "values": {"exfoliation_energy_meV_per_Å2": 21.4, "exfoliation_energy_meV_per_atom": 86, "exfoliation_energy_from_a_better_stacking_meV_per_Å2": 22.4, "layer_band_gap_eV": 0.0, "layer_work_function_eV": 4.85, "layer_magnetic_order": "antiferromagnetic", "layer_thickness_between_outermost_nuclei_Å": 3.65, "layer_strain_when_freed_percent": {"least": -0.4, "greatest": 0.0}, "layer_spacing_in_the_crystal_Å": 6.96, "shortest_contact_between_layers_Å": 4.01}, "structure": {"free_layer": {"layer_group_in_its_standard_setting": "c2/m11", "cell": {"a": 7.419, "b": 9.898, "gamma": 100.69}, "columns": ["element", "x", "y", "height_Å", "moment_within_its_sphere_μB"], "atoms": [["Ta", 0.326, 0.3095, -0.057, -0.01], ["Ta", 0.826, 0.3095, -0.057, 0.01], ["Ta", 0.174, 0.6905, 0.057, 0.01], ["Ta", 0.674, 0.6905, 0.057, -0.01], ["V", 0.0, 0.0, 0.0, 2.11], ["V", 0.5, 0.0, 0.0, -2.11], ["Te", 0.2764, 0.1039, -1.825, 0.0], ["Te", 0.7764, 0.1039, -1.825, 0.0], ["Te", 0.4461, 0.7837, -1.795, 0.03], ["Te", 0.9461, 0.7837, -1.795, -0.03], ["Te", 0.1117, 0.449, -1.656, -0.01], ["Te", 0.6117, 0.449, -1.656, 0.01], ["Te", 0.3883, 0.551, 1.656, 0.01], ["Te", 0.8883, 0.551, 1.656, -0.01], ["Te", 0.0539, 0.2163, 1.795, -0.03], ["Te", 0.5539, 0.2163, 1.795, 0.03], ["Te", 0.2236, 0.8961, 1.825, 0.0], ["Te", 0.7236, 0.8961, 1.825, 0.0]], "relaxed_in": "r²SCAN+rVV10"}, "bulk_crystal": {"cell": {"a": 17.636, "b": 3.711, "c": 8.206, "beta": 110.09}, "sites": [["Ta", "4i", 0.3494, 0, 0.6914], ["V", "2a", 0, 0, 0], ["Te", "4i", 0.1653, 0, 0.0711], ["Te", "4i", 0.173, 0, 0.5776], ["Te", "4i", 0.4928, 0, 0.25]], "relaxed_in": "r²SCAN+rVV10", "starting_structure": "a calculated one from the Alexandria database"}}, "ground_state": {"method": "r²SCAN+rVV10", "program": "dft", "energy_above_hull_meV_per_atom": 32, "magnetic_order": "antiferromagnetic"}, "notes_on_the_results": {"notes": ["By an estimate from runs of rigid layers, the crystal would gain 1.1 meV/Å² by sliding its layers to another stacking.", "The cell given is the layer's magnetic one, with 2 times the area of its chemical cell.", "The remaining notes are on the crystal's structure and ground state.", "In its magnetic order, a distortion shifts atoms by up to 0.01 Å, which is averaged out in the structure that is given."]}, "run_times": {"this_property": ["r²SCAN+rVV10 single point, 11 runs (18 atoms, spin-polarised): from 30 s (48 k-points, cell with vacuum) to 2.3 min (480 k-points) on 16 vCPUs (AMD EPYC), summing to 20 min.", "r²SCAN+rVV10 relaxation in a fixed cell, 5 runs (18 atoms, 48 k-points, spin-polarised, cell with vacuum): from 53 s (4 steps) to 1.8 min (5 steps) on 16 vCPUs (AMD EPYC), summing to 5.8 min.", "r²SCAN+rVV10 single point with band energies (18 atoms, 48 k-points, bands at 127 k-points, spin-polarised, cell with vacuum): 3.8 min on 16 vCPUs (AMD EPYC).", "Together these used 7.9 vCPU-hours."]}}